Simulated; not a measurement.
{"formula": "ZnBeTe2", "space_group": "Pmn2_1", "property": "point defect", "of": {"defect": "Al on Zn's site"}, "method": {"name": "HSE06 supercell at one k-point, with the atoms held where r²SCAN+rVV10 left them after a search in PBEsol, and corrected for its size", "program": "VASP 6.6.1, with our DFT code for the band gap and the permittivities, and pydefect 0.10.1 for the correction"}, "notes": ["Charges from +1 to −1 were calculated, in a supercell of 48 atoms whose images lie 10.2 Å apart. There, at one mean-value k-point, away from Γ, VASP relaxed twelve defect structures with PBEsol, and then, with r²SCAN+rVV10, the best at each charge that the defect held. A relaxation stops, often at its first step in the second functional, once it is predicted to gain under 4 meV more in the first or 8 meV in the second, and that gain is counted. One that runs out of steps may have up to 50 meV left. The size correction (after Kumagai and Oba) uses a static permittivity of 9.2 to 9.4 by axis.", "Only the nearest neighbours are listed, so longer bonds may be left out.", "The remaining notes are on the crystal's structure and ground state.", "The gap in r²SCAN+rVV10 is typically 20 to 30% too narrow, by our tests.", "With spin–orbit coupling a gap in r²SCAN+rVV10 is usually too narrow, so it needn't be nearer the real one than the gap without."], "caution": "Some of these results are doubtful; see the notes after them.", "structure": {"cell": {"a": 4.134, "b": 8.298, "c": 5.859}, "sites": [["Zn", "2a", 0, 0.1342, 0], ["Be", "2a", 0, 0.6169, 0.0014], ["Te", "2a", 0, 0.3887, 0.2672], ["Te", "2a", 0, 0.8625, 0.229]], "relaxed_in": "r²SCAN+rVV10", "starting_structure": "a calculated one from the Alexandria database"}, "values": {"host_band_gap_eV": 2.63, "stable_charges": [1, -1], "transition_levels": [{"charges": "+1/-1", "above_valence_band_eV": 2.23, "below_conduction_band_eV": 0.39}]}, "ground_state": {"method": "r²SCAN+rVV10", "program": "our DFT code", "energy_above_hull_meV_per_atom": 13, "magnetic_order": "none"}, "notes_on_the_results": {"notes": ["VASP then ran HSE06 on four of the defect's structures and on the perfect cell, with the atoms held. Those are the states that were stable in r²SCAN or might become so, and the hybrid hasn't tested any other charge. The valence-band top is the perfect cell's highest level, moved by r²SCAN's step from its k-point to the true top, and the gap of 2.6 eV is HSE06's by our DFT code. These values leave out spin–orbit coupling, which narrows the ground state's gap by 0.25 eV.", "As the Fermi level rises through the gap, the defect's charge goes from +1 to −1. (+1/−1) lies 2.23 eV above the valence-band top and 0.39 eV below the conduction-band bottom. It takes more than one electron at once (negative U), and there the charge 0 lies 0.22 eV higher.", "Counting from the valence-band top, the study from r²SCAN+rVV10's energies, in the same gap, has (+1/−1) at 2.22 eV.", "At a charge of +1, it has 4 Te at 2.60 to 2.64 Å, where Zn had 4 Te at 2.62 Å. At a charge of −1, it has 2 Zn at 2.70 to 3.06 Å, 3 Te at 2.74 to 2.79 Å and 1 Be at 2.89 Å, where Zn had 4 Te at 2.62 Å (of which 1 Te is now 4.15 Å away), and lies 1.8 Å off the site.", "HSE06 often makes so wide a gap too narrow, by a few tenths of an eV or, in the widest, by over 2 eV, so levels may lie further from one edge or both than is given, and one just inside the true gap may be missed."], "on_the_method": {"known_error": "Twenty donors' levels were 0.13 eV from measured ones on average, but the eight deeper than 0.1 eV were 0.3 off and the worst 1.2."}}, "run_times": {"this_property": ["Our DFT code, r²SCAN single point, 2 runs (8 atoms): 7 s (48 k-points) and 15 s (210 k-points) on 4 vCPUs (AMD EPYC).", "Our DFT code, r²SCAN single point with band energies, 2 runs (8 atoms, 48 k-points): 13 s (bands at 18 k-points) and 26 s (bands at 87 k-points) on 4 vCPUs (AMD EPYC).", "Our DFT code, HSE06 single point with band energies (8 atoms, 64 k-points, bands at 1 k-point): 46 s on 16 vCPUs (Intel Xeon).", "Our DFT code, r²SCAN single point with band energies (8 atoms, 108 k-points, bands at 4 k-points): 11 s on 4 vCPUs (Intel Xeon).", "Our DFT code, r²SCAN DFPT Γ-point phonons, permittivity and Born charges with their ground state (8 atoms, 80 k-points, 350-point k-mesh for the density and further k-points of its own for the field's response): 74 s on 16 vCPUs (Intel Xeon).", "pydefect, finite-size charge corrections, 16 runs: 1 to 3 s each on 4 vCPUs (AMD EPYC), summing to 32 s.", "Its runs, timed or not, include those on the perfect crystal, and the semilocal search for the defect's structures."]}}